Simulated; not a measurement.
{"formula": "Sn2WO5", "space_group": "P2_1/c", "property": "Seebeck coefficient against doping and temperature", "of": {"carriers": "holes"}, "method": {"name": "Boltzmann equation at a constant relaxation time, on HSE06's bands without spin–orbit coupling, as our own script fitted them to its levels and r²SCAN's", "program": "The DFT code and BoltzTraP2 26.3.1", "known_error": "In our only tests with gaps over 1 eV in r²SCAN, on three oxides and TiCoSb, whose gaps reach 2.2 eV, it fell short of all 14 measured coefficients, typically by a third. Those tests were with spin–orbit coupling. Our checks add no k-points between the lines that a note describes, so a value can occasionally be off by several times what they show, above all where many bands cross near an edge, as in a supercell."}, "notes": ["Each mass is that of one parabolic band with as many holes and the same conductivity or Seebeck coefficient.", "The values without an axis are for grains of all orientations side by side. In so low a symmetry the axes are the conductivity's principal ones, which are found anew at each doping and temperature.", "While one sign of carrier conducts, the coefficient depends on how the relaxation time changes with energy, and not on its length. The second set of values has scattering in proportion to the density of states, which in doped crystals missed measurements by more, nearly always falling short, and sometimes had the wrong sign.", "The highest power factor is sought among the dopings of 10¹⁷ to 10²¹ per cm³ that give the coefficient the carriers' own sign, and leave the Fermi level within 0.5 eV of the gap.", "Doping only moves the Fermi level in the static crystal's bands, which is crude at 10²¹ per cm³. Phonon drag and polarons are left out, and whether the crystal can be so doped or so heated isn't calculated.", "The remaining notes are on the crystal's structure and ground state.", "The gap in r²SCAN+rVV10 is typically 20 to 30% too narrow, by our tests."], "caution": "Some of these results are doubtful; see the notes after them.", "values": {"net_doping_per_cm3": [1e+18, 1e+19, 1e+20, 1e+21], "seebeck_coefficient_microvolt_per_K": {"300 K": [690, 492, 294, 103], "600 K": [749, 551, 353, 156], "900 K": [778, 580, 381, 182]}, "seebeck_coefficient_with_scattering_by_density_of_states_microvolt_per_K": {"300 K": [662, 464, 269, 92], "600 K": [749, 550, 353, 167], "900 K": [785, 586, 388, 192]}, "seebeck_coefficient_by_axis_microvolt_per_K": {"best conducting": {"300 K": [686, 488, 289, 90], "600 K": [743, 545, 346, 154], "900 K": [780, 582, 384, 189]}, "second": {"300 K": [678, 479, 282, 136], "600 K": [769, 571, 372, 170], "900 K": [786, 588, 388, 185]}, "third": {"300 K": [716, 518, 321, 96], "600 K": [740, 542, 343, 142], "900 K": [764, 565, 366, 162]}}, "conductivity_over_relaxation_time_1e18_per_ohm_m_s": {"300 K": [0.0094, 0.093, 0.92, 7.7], "600 K": [0.0071, 0.071, 0.7, 6.3], "900 K": [0.006, 0.06, 0.59, 5.5]}, "conductivity_over_relaxation_time_by_axis_1e18_per_ohm_m_s": {"best conducting": {"300 K": [0.015, 0.15, 1.5, 12], "600 K": [0.011, 0.11, 1.1, 9.2], "900 K": [0.0089, 0.089, 0.88, 8.2]}, "second": {"300 K": [0.0071, 0.071, 0.69, 6.0], "600 K": [0.0056, 0.056, 0.56, 5.5], "900 K": [0.0051, 0.051, 0.5, 4.8]}, "third": {"300 K": [0.006, 0.06, 0.6, 5.3], "600 K": [0.005, 0.05, 0.49, 4.2], "900 K": [0.004, 0.04, 0.39, 3.4]}}, "fermi_level_below_the_valence_band_top_eV": {"300 K": [-0.15, -0.09, -0.03, 0.05], "600 K": [-0.35, -0.23, -0.11, 0.03], "900 K": [-0.57, -0.39, -0.21, -0.01]}, "conductivity_mass_in_electron_masses": {"300 K": [3.0, 3.0, 3.1, 3.7], "600 K": [4.0, 4.0, 4.0, 4.5], "900 K": [4.7, 4.7, 4.8, 5.2]}, "seebeck_mass_in_electron_masses": {"300 K": [4.6, 4.6, 4.5, 3.7], "600 K": [3.6, 3.6, 3.6, 3.2], "900 K": [3.0, 3.0, 3.0, 2.7]}, "highest_power_factor_over_relaxation_time_1e10_W_per_m_K2_s": {"300 K": 11, "600 K": 16, "900 K": 18}, "doping_at_that_power_factor_per_cm3": {"300 K": 4e+20, "600 K": 7e+20, "900 K": 9e+20}, "seebeck_coefficient_at_that_power_factor_microvolt_per_K": {"300 K": 181, "600 K": 185, "900 K": 189}, "gap_of_these_bands_eV": 2.86}, "structure": {"cell": {"a": 7.943, "b": 13.651, "c": 10.61, "beta": 114.41}, "sites": [["Sn", "4e", 0.059, 0.1501, 0.1083], ["Sn", "4e", 0.1931, 0.0982, 0.7984], ["Sn", "4e", 0.2601, 0.6476, 0.041], ["Sn", "4e", 0.4036, 0.6019, 0.7297], ["W", "4e", 0.2243, 0.168, 0.4626], ["W", "4e", 0.4317, 0.6736, 0.3954], ["O", "4e", 0.0161, 0.2157, 0.4862], ["O", "4e", 0.1479, 0.0587, 0.3755], ["O", "4e", 0.1756, 0.2372, 0.2921], ["O", "4e", 0.2212, 0.7193, 0.4167], ["O", "4e", 0.3082, 0.1134, 0.6507], ["O", "4e", 0.3119, 0.1809, 0.0617], ["O", "4e", 0.3516, 0.5633, 0.3046], ["O", "4e", 0.3741, 0.7419, 0.2206], ["O", "4e", 0.4825, 0.119, 0.9201], ["O", "4e", 0.4856, 0.1773, 0.5161]], "relaxed_in": "r²SCAN+rVV10", "starting_structure": "a calculated one from the Materials Project"}, "ground_state": {"method": "r²SCAN+rVV10", "program": "dft", "energy_above_hull_meV_per_atom": 29, "magnetic_order": "none"}, "notes_on_the_results": {"notes": ["The bands are r²SCAN's, corrected by a fit to HSE06's own levels at 34 k-points. Near the edges the fit misses a point that is left out of it by about 3 meV, on average.", "The bands have a gap of 2.86 eV, against a gap of 2.23 eV in r²SCAN.", "These bands leave out spin–orbit coupling, which in so large a cell could need more than the 108 GiB of memory that we gave a run. It would change the coefficient wherever it splits or moves a band's edge. In the DFT code's r²SCAN, the bands have a gap of 2.20 eV with it, and a gap of 2.23 eV without.", "The sums count the calculated bands' states within 1.2 eV of the band edges, with BoltzTraP2's limit on the Fermi function's argument (fd._FD_XMAX) set to 60. For the second set, our script finds the mean squared velocity at each energy in bins of 0.005 meV, on up to eight randomly shifted k-meshes.", "BoltzTraP2 interpolated the bands from 711 k-points that symmetry leaves distinct, and misses further points near the edges by about 2 meV. The crystal's lattice planes lie up to 13.7 Å apart, so each k-point near a band edge was put on a line of 16 across the zone, at right angles to those planes. As a check, the sums were repeated with lines of half as many, and with a Fourier series that is smoother from one line to the next, each time with other random shifts. That changes the given tables of Seebeck coefficients and conductivities by 5% or less, with a coefficient's size taken as at least 86 μV/K and at most 500."]}, "run_times": {"this_property": ["r²SCAN single point, 2 runs (64 atoms): 35 s (12 k-points) and 3.0 min (40 k-points) on 4 vCPUs.", "r²SCAN single point with band energies, 13 runs (64 atoms, 12 k-points): from 20 s (bands at 11 k-points) to 2.9 min (bands at 52 k-points) on 16 vCPUs, summing to 19 min.", "r²SCAN single point with band energies (64 atoms, 12 k-points, bands at 20 k-points): 3 s on one H100 GPU.", "r²SCAN single point with band energies (64 atoms, 12 k-points, bands at 10 k-points): 58 s on 4 vCPUs (Intel Xeon 6975P-C).", "r²SCAN single point with band energies, 7 runs (64 atoms, 12 k-points): from 11 s (bands at 4 k-points) to 1.8 min (bands at 48 k-points) on 16 vCPUs, summing to 5.8 min.", "Gaussian-process model of a hybrid's correction to the bands, 3 runs: 2 s each on 4 vCPUs (AMD EPYC), summing to 6 s.", "HSE06 single point with band energies, 5 runs (64 atoms, 6 k-points, bands at 6 k-points, light settings): 64 s to 2.2 min each on 32 vCPUs (Intel Xeon), summing to 8.4 min.", "BoltzTraP2, band interpolation and Boltzmann transport, 3 runs (64 atoms, 32 bands): from 15 s (375 irreducible k-points) to 20 s (711 irreducible k-points) on 4 vCPUs (AMD EPYC), summing to 55 s.", "Together these used 11 vCPU-hours and 3 s of an H100."]}}